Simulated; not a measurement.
{"formula": "C8H8N2O2", "space_group": "P-1", "property": "effective masses", "method": {"name": "r²SCAN+rVV10 without spin–orbit coupling or phonons, as the bare bands' conductivity masses, averaged over each edge's carriers at 300 K", "program": "The DFT code and BoltzTraP2 26.3.1"}, "notes": ["A carrier's mass is the harmonic mean over directions.", "The distance to the next band is the least at one k-point, among the states within 0.1 eV of the edge.", "The remaining notes are on the crystal's structure and ground state.", "In a crystal of molecules, the gap in r²SCAN+rVV10 was typically 35 to 45% narrower than by G₀W₀ in our tests."], "caution": "Some of these results are doubtful; see the notes after them.", "structure": {"cell": {"a": 6.954, "b": 7.388, "c": 7.931, "alpha": 58.54, "beta": 82.01, "gamma": 76.63}, "sites": [["C", "2i", 0.0313, 0.2401, 0.4731], ["C", "2i", 0.0649, 0.7681, 0.2057], ["C", "2i", 0.1211, 0.7554, 0.374], ["C", "2i", 0.2042, 0.7608, 0.0656], ["C", "2i", 0.3203, 0.7369, 0.3996], ["C", "2i", 0.4042, 0.7414, 0.0922], ["C", "2i", 0.4468, 0.2622, 0.0575], ["C", "2i", 0.461, 0.7304, 0.2601], ["H", "2i", 0.0898, 0.2155, 0.8151], ["H", "2i", 0.1557, 0.3359, 0.1208], ["H", "2i", 0.1576, 0.7691, 0.9364], ["H", "2i", 0.2178, 0.4564, 0.8675], ["H", "2i", 0.3641, 0.729, 0.5294], ["H", "2i", 0.3694, 0.9284, 0.7081], ["H", "2i", 0.3858, 0.2788, 0.7182], ["H", "2i", 0.391, 0.1788, 0.3445], ["O", "2i", 0.0295, 0.6966, 0.6951], ["O", "2i", 0.2102, 0.176, 0.522], ["N", "2i", 0.2599, 0.349, 0.01], ["N", "2i", 0.4997, 0.1769, 0.2414]], "relaxed_in": "r²SCAN+rVV10", "starting_structure": "a measured one from the Crystallography Open Database"}, "values": {"electron_mass_mₑ": 2.1, "electron_masses_by_direction_mₑ": {"at 10° from [10−1]": 0.93, "at 10° from the normal to the ac plane": 4.7, "at 7° from [101]": 8.5}, "electron_density_of_states_mass_mₑ": 3.3, "effective_density_of_conduction_states_at_300_K_per_cm3": 1.5e+20, "conduction_bottom_at": "Γ", "distance_to_the_next_conduction_band_eV": 0.16, "hole_mass_mₑ": 4.5, "hole_masses_by_direction_mₑ": {"at 4° from [1−11]": 1.9, "at 17° from [110]": 13, "at 12° from [10−1]": 15}, "hole_density_of_states_mass_mₑ": 7.1, "effective_density_of_valence_states_at_300_K_per_cm3": 4.7e+20, "valence_top_at": "Γ", "distance_to_the_next_valence_band_eV": 0.01}, "ground_state": {"method": "r²SCAN+rVV10", "program": "dft", "energy_above_hull_meV_per_atom": 132, "magnetic_order": "none"}, "notes_on_the_results": {"on_the_method": {"known_error": "We have no test on crystals of molecules or on bands as narrow as its holes', whose masses depend strongly on the functional, and whose real carriers often hop as small polarons."}}, "run_times": {"this_property": ["r²SCAN+rVV10 single point with band energies, 6 runs (40 atoms, 36 k-points): from 8 s (bands at 1 k-point) to 33 s (bands at 290 k-points) on 16 vCPUs, summing to 2.0 min.", "BoltzTraP2, band interpolation and Boltzmann transport (40 atoms, 8 bands, 619 irreducible k-points): 12 s on 4 vCPUs (AMD EPYC).", "Together these used 33 vCPU-minutes."]}}